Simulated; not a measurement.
{"subject": "Diffusion of one Ta adatom on bare anatase TiO₂(101)", "series": ["Adatoms on bare anatase TiO₂(101), in which the adatom changes", "Ta adatoms on bare faces of compounds and semiconductors, in which the substrate changes"], "substrate": "The cell has Ti₄₈O₉₆ and one adatom, in 11.33 × 10.25 Å at 90°, and is 28.3 Å high. The slab was cut from the bulk crystal, with 4 corrugated layers, of which the lowest is held. Its back is bare. Its lattice constants are r²SCAN+rVV10's. The clean slab was relaxed in each semilocal method, also from one random shake, which found nothing lower by over 0.02 eV.", "method": {"r²SCAN+rVV10": "Plane-wave PAW in the DFT code, with a cutoff of 570 eV (the middle of a smooth one), 2 × 2 k-points shifted off Γ, Gaussian smearing of 0.01 eV extrapolated to zero, and a dipole correction. Spin is collinear, with a free moment. Each site and saddle is converged to 0.03 eV/Å on DFT's own forces, and each saddle's DFT curvature along its path is negative or nearly zero, unless a doubt says otherwise. Forces had an SCF tolerance of 1e-6 eV an atom, which is looser than the default. Each energy had the default, and the program's search for lower electronic states.", "rev-vdW-DF2": "Converged in the same way in the same cell, with a cutoff of 510 eV. Its points began at r²SCAN+rVV10's, and it had no search of its own for other sites or paths.", "PBEsol": "Converged in the same way in the same cell, with a cutoff of 510 eV. Its points began at r²SCAN+rVV10's, and it had no search of its own for other sites or paths.", "HSE06+D3(BJ)": "Single points on r²SCAN+rVV10's structures, at 510 eV, with the search for lower electronic states. D3 has its published weights, under which its coefficients can jump along a path, so the barriers are HSE06's without it. Only each route's highest saddle was repeated.", "search": "The learned potential PET-MAD-S v1.6.0 and then PET-OMat-S v1.0.0, corrected to this case's 245 r²SCAN+rVV10 points, proposed the structures. From 14 unlike places it found 21 sites and traced 73 paths between sites. Exchange with the surface's atoms isn't covered. Every energy here is DFT's, but which sites a saddle joins, and the stability of each point in other directions, rest on that corrected potential. Routes that stop at a minimum beneath the surface weren't sought.", "left_out": "The energies have no zero-point or thermal part, and no spin–orbit coupling. The cell is neutral, and the surface has no defects but those named."}, "known_errors": ["Against 87 measured barriers on flat faces, mostly of metals, r²SCAN+rVV10's median error is 26% (0.08 eV), more often too high than too low, which misses our mark of 20%. Between cases that share an adatom or a substrate and differ by over 0.1 eV, it has the right order in 169 of 186 pairs, with a mean error of 47% of the mean difference. The measurements have errors too, and those of different laboratories sometimes differ severalfold. Only 9 of them aren't on metals (Ge(001), Si(001), TiO2(110), graphene), and there the median error is 31% (0.09 eV), or 26% in PBEsol.", "Against 26 measured adsorption energies of metal atoms, nearly all on metals, r²SCAN+rVV10's median error is 26% (0.53 eV; always guessing the measured median gives 15%), and it binds too strongly in 21. That misses our mark of 10%.", "A harder search from other starts, begun on another potential, was made for 19 random cases of this sort (4 slower ones, on the less symmetric faces above all, had not ended, and may do worse). It changed 1 of 18 barriers by over 0.03 eV (+0.12 eV), and 3 more had a value in only one of the searches. Rearranged structures are only met by chance, and it met one over 0.1 eV below the usual search's lowest in 4 of those cases. In one its lowest site was 0.1 eV (3%) lower.", "Thicker or wider slabs of this sort weren't tried with an adatom."], "meanings": "An adsorption energy is from the clean slab and the free atom, and is negative where the atom binds. A barrier for hopping is the highest saddle on the lowest route that was found from the adatom's lowest site to a copy of it, less that site's energy. A structure counts as rearranged, and not as a site, if an atom of the slab has left its place, or if the adatom lies over 2 Å below where it would touch the slab from above (by covalent radii).", "doubts": ["Some of these results are doubtful; see the notes after them."], "energies_eV": {"adsorption energy": {"r²SCAN+rVV10": -5.996, "rev-vdW-DF2": -6.181, "PBEsol": -6.855, "HSE06+D3(BJ)": -5.438}, "adsorption energy in the rearranged structure": {"r²SCAN+rVV10": -8.26}}, "not_found": ["r²SCAN+rVV10 has no barrier for hopping in the easiest direction, as its search ended with no route whose site and highest saddle it had both matched to converged ones."], "agreement_between_methods": ["The adsorption energy spans 1.417 eV among these 4 methods, or 23% of their mean size.", "They agree on the sign of each energy that more than one of them gives."], "sites_and_saddles_in_r²SCAN+rVV10": {"lowest site": {"nearest_neighbours_A": "1 O at 1.90, 1 O at 1.91, 1 O at 1.94, 1 O at 1.95, 1 Ti at 2.91, 1 Ti at 2.98, 1 Ti at 3.14, 1 Ti at 3.17", "height_over_the_clean_slab's_outermost_atom_A": 0.48, "most_displaced_atom_of_the_slab": "O, by 0.60 Å", "adatom's_Bader_charge_e": 2.29, "adatom's_Hirshfeld_moment_muB": 0.86, "cell's_moment_muB": 1.0, "highest_filled_and_lowest_empty_level_at_the_sampled_k_points_from_the_vacuum_eV": {"r²SCAN+rVV10": [-4.05, -3.91], "HSE06+D3(BJ)": [-3.89, -3.54]}, "atoms_around_the_adatom_A": "Ta 0.00 0.00 0.00; O 0.05 -1.80 -0.59; O -1.89 0.06 -0.29; O 1.92 -0.01 -0.28; O 0.04 1.41 -1.35; Ti -1.94 -1.67 -1.38; Ti 2.11 -1.63 -1.34; Ti -1.99 1.29 -2.06; Ti 2.00 1.33 -2.07; O -1.81 -0.59 -2.80; O 1.93 -0.63 -2.79; O -1.84 3.04 -1.21; Ti 0.06 3.55 -1.27; O 1.94 3.05 -1.11"}, "rearranged structure": {"energy_over_the_lowest_site_eV": -2.264, "place": "beneath the surface", "nearest_neighbours_A": "1 O at 1.88, 1 O at 1.89, 1 O at 2.00, 1 O at 2.03, 1 O at 2.07, 1 O at 2.08, 1 Ti at 2.90, 1 Ti at 2.97, 1 Ti at 3.11", "height_over_the_clean_slab's_outermost_atom_A": -1.34, "most_displaced_atom_of_the_slab": "Ti, by 2.85 Å, with its neighbours 1 O at 1.95, 2 O at 1.99, 1 O at 2.02, 1 O at 2.05, 1 Ti at 2.66, 1 Ti at 2.68, 1 Ti at 2.84, 1 Ti at 2.86, 1 Ti at 2.93, 1 Ta at 2.97 Å", "adatom's_Bader_charge_e": 2.92, "adatom's_Hirshfeld_moment_muB": 0.01, "cell's_moment_muB": 1.0, "highest_filled_and_lowest_empty_level_at_the_sampled_k_points_from_the_vacuum_eV": {"r²SCAN+rVV10": [-4.61, -4.44]}, "atoms_around_the_adatom_A": "Ta 0.00 0.00 0.00; O -0.08 -1.23 1.42; O 1.84 0.40 0.08; O -0.12 1.82 0.81; O -1.98 0.36 -0.19; O 0.03 0.46 -2.01; O -0.11 -1.83 -0.99; Ti -0.10 -2.86 0.49; Ti -2.00 0.22 -2.18; Ti 1.85 2.43 0.58; Ti -2.02 2.45 0.62; Ti -0.05 -1.41 -3.03; Ti 3.73 0.00 -0.05; O 1.79 -3.28 0.68; O 1.76 3.28 -0.96; O -1.99 -3.27 0.67; O 1.83 -1.77 -2.99; O -2.00 3.26 -0.96; O -2.00 -1.59 -3.01; Ti -3.96 0.00 -0.01; Ti -0.01 1.56 -3.74; O 3.70 -1.18 1.39"}}, "clean_surface": {"band_edges_on_a_Γ_centred_2x2_mesh_from_the_vacuum_eV": {"r²SCAN+rVV10": [-7.74, -4.99], "HSE06+D3(BJ)": [-8.47, -4.58]}, "the_same_at_the_k_points_of_the_adatom's_runs,_which_can_miss_the_edges": {"r²SCAN+rVV10": [-7.77, -4.86], "HSE06+D3(BJ)": [-8.5, -4.44]}}, "free_atom": {"moment_muB": {"r²SCAN+rVV10": 3.0, "rev-vdW-DF2": 3.0, "PBEsol": 3.0, "HSE06+D3(BJ)": 3.0}}, "notes_on_the_results": {"doubts": ["The search in r²SCAN+rVV10 stopped at its limit of paths or time, with rival routes untraced, so a barrier may be too high.", "The search met a structure in which the atom has gone beneath the surface, or displaced or reacted with its atoms, and which is 2.26 eV lower in r²SCAN+rVV10. So any barriers are those of a metastable adatom, and the barrier to that structure, which wasn't calculated, may be lower.", "For the lowest site, the program warned in HSE06+D3(BJ) that the gap may close between the k-points."]}, "run_times": ["r²SCAN+rVV10 relaxation of a clean slab (144 atoms): 575 s on 16 vCPUs (Intel Xeon).", "search for sites and paths on the learned potential PET-MAD-S v1.6.0 (145 atoms): 1,199 s on 16 vCPUs (Intel Xeon).", "r²SCAN+rVV10 single points that steer the search in the DFT code, 15 runs (145 atoms): 626 to 1,827 s each on 16 vCPUs (AMD EPYC, AMD EPYC 9755, Intel Xeon).", "search for sites and paths on the learned potential PET-OMat-S v1.0.0, corrected to the DFT points so far, 7 runs (145 atoms): 8,122 to 23,938 s each on 16 vCPUs (AMD EPYC, Intel Xeon).", "r²SCAN+rVV10 single points that steer the search in the DFT code, 14 runs (145 atoms): 19 to 45 s each on one H100.", "convergence of a site or saddle in the DFT code, with no result as it stopped with an error: 4 s on one H100.", "r²SCAN+rVV10 points that settle a minimum, and its search for lower states, in the DFT code (145 atoms): 2,716 s on 16 vCPUs (Intel Xeon 6975P-C).", "r²SCAN+rVV10 points that settle a saddle, and its search for lower states, in the DFT code, 10 runs (145 atoms): 84 to 288 s each on one H100.", "r²SCAN+rVV10 points that settle a minimum, and its search for lower states, in the DFT code, 11 runs (145 atoms): 119 to 349 s each on one H100.", "r²SCAN+rVV10 single point of a clean slab, with the search for lower states, in the DFT code (144 atoms): 631 s on 16 vCPUs (Intel Xeon).", "r²SCAN+rVV10 states of a free atom in the DFT code (1 atoms): 64 s on 8 vCPUs (AMD EPYC).", "r²SCAN+rVV10 single point of a clean slab, for its band edges, in the DFT code (144 atoms): 10 s on one H200.", "rev-vdW-DF2 relaxation of a clean slab, 2 runs (144 atoms): 95 to 493 s each on 16 vCPUs (AMD EPYC 9755, Intel Xeon).", "rev-vdW-DF2 single point of a clean slab, with the search for lower states, in the DFT code (144 atoms): 409 s on 16 vCPUs (Intel Xeon).", "rev-vdW-DF2 states of a free atom in the DFT code (1 atoms): 44 s on 8 vCPUs (AMD EPYC).", "rev-vdW-DF2 points that settle a minimum, and its search for lower states, in the DFT code (145 atoms): 126 s on one H100.", "PBEsol relaxation of a clean slab, 2 runs (144 atoms): 51 to 389 s each on 16 vCPUs (AMD EPYC 9755).", "PBEsol single point of a clean slab, with the search for lower states, in the DFT code (144 atoms): 182 s on 16 vCPUs (Intel Xeon 6975P-C).", "PBEsol states of a free atom in the DFT code (1 atoms): 22 s on 8 vCPUs (AMD EPYC).", "PBEsol points that settle a minimum, and its search for lower states, in the DFT code (145 atoms): 109 s on one H100.", "HSE06+D3(BJ) single point of a clean slab, with the search for lower states, in the DFT code (144 atoms): 79 s on one H100.", "HSE06+D3(BJ) states of a free atom in the DFT code (1 atoms): 63 s on 8 vCPUs (AMD EPYC).", "HSE06+D3(BJ) single point of a clean slab, for its band edges, in the DFT code (144 atoms): 15 s on one H100.", "HSE06+D3(BJ) single points, with the search for lower states, in the DFT code (145 atoms): 122 s on one H100."]}